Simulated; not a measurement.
{"formula": "SrTeO3", "space_group": "P2_1/c", "property": "quasiparticle band gap", "method": {"name": "G₀W₀ from r²SCAN, without phonons or spin–orbit coupling, but for the values that name the coupling", "program": "dft", "known_error": "In our tests on 25 oxides such as SnO₂, CaO and LaAlO₃, G₀W₀ from r²SCAN missed 12 measured band gaps by 0.4 eV on average, either way, and lay 0.3 above 13 edges of absorption."}, "notes": ["For the gap with spin–orbit coupling, each band edge is moved as the coupling moves it in r²SCAN.", "Excitons absorb light below this gap: by some tens of meV in a covalent semiconductor, by up to several tenths of an eV in an oxide, and by 1 to 4 eV where molecular ions or separate groups, such as NO₂⁻ or VO₄³⁻, hold them.", "The DFT code gives the quasiparticle levels, and our own scripts extrapolate them in plane waves and k-points and interpolate them onto a denser mesh of k-points.", "Coordinates of k are in the reciprocal axes of the conventional cell."], "structure": {"cell": {"a": 6.796, "b": 7.238, "c": 8.716, "beta": 126.73}, "sites": [["Sr", "4e", 0.139, 0.1286, 0.3695], ["Te", "4e", 0.372, 0.6689, 0.6048], ["O", "4e", 0.0881, 0.6839, 0.9799], ["O", "4e", 0.2221, 0.0297, 0.9368], ["O", "4e", 0.394, 0.5899, 0.8189]], "relaxed_in": "r²SCAN", "starting_structure": "a calculated one from the Materials Project"}, "values": {"band_gap_eV": 5.99, "gap_type": "indirect", "valence_top_at": "zone-boundary point k = (0.5, 0.5, −0.5)", "conduction_bottom_at": "Γ", "least_direct_gap_eV": 6.16, "least_direct_gap_at": "near k = (0, 0.24, 0)", "numerical_error_eV": 0.07, "quasiparticle_weight_at_valence_top": 0.78, "quasiparticle_weight_at_conduction_bottom": 0.83, "gap_between_the_same_states_in_r²SCAN_eV": 4.13, "gap_between_the_same_states_with_bare_exchange_eV": 12.0, "band_gap_with_spin_orbit_eV": 5.97, "least_direct_gap_with_spin_orbit_eV": 6.13}, "ground_state": {"method": "r²SCAN", "program": "dft", "energy_above_hull_meV_per_atom": 0, "band_gap_eV": 4.13, "band_gap_with_spin_orbit_eV": 4.11, "magnetic_order": "none"}, "notes_on_the_results": {"notes": ["On 20 k-points, with the screening and the empty bands cut off at 100 eV, G₀W₀'s gap is an unconverged 5.66 eV. Extrapolating the mesh, from 8 and 20 points, changes that by −0.01 eV. Extrapolating the basis, by runs with harder PAW files and cutoffs of up to 260 eV on a coarser mesh, and by a remainder that is fitted to higher cutoffs in small cells, changes it by +0.34 eV. The numerical error is about ±0.07 eV, mostly from the basis."]}, "run_times": {"this_property": ["G₀W₀@r²SCAN quasiparticle energies with their ground state, 4 runs (20 atoms): from 16 s (2 k-points, 868 bands, 100 eV screening cutoff) to 80 s (2 k-points, 1,742 bands, 165 eV screening cutoff) on 4 vCPUs (AMD EPYC), summing to 3.3 min.", "G₀W₀@r²SCAN quasiparticle energies with their ground state, 2 runs (20 atoms): 31 s (20 k-points, 868 bands, 100 eV screening cutoff) and 74 s (2 k-points, 3,359 bands, 260 eV screening cutoff) on 16 vCPUs (AMD EPYC).", "r²SCAN single point with band energies, 2 runs (20 atoms, 36 k-points): 14 s (bands at 5 k-points) and 16 s (bands at 2 k-points) on 4 vCPUs (AMD EPYC).", "r²SCAN+SOC single point with band energies (20 atoms, 36 k-points, with a search for the band edges over many further k-points): 23 s on 16 vCPUs (AMD EPYC).", "Together these used 49 vCPU-minutes."]}}